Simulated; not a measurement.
{"defect": "a vacancy of O", "place": "5.6 Å into the amorphous SiO₂ from interface 2, strained Si₀.₅Ge₀.₅(001) under SiO₂", "stack": "SiO₂ on strained Si₀.₅Ge₀.₅(001)", "series": ["the O vacancy in a stack of SiO₂ on strained Si₀.₅Ge₀.₅(001), by its depth at interface 2, strained Si₀.₅Ge₀.₅(001) under SiO₂"], "model": "The clean cell has 208 atoms and is 10.9 × 10.9 Å in the plane. It repeats 18 Å of Si₀.₅Ge₀.₅ and 12 Å of amorphous SiO₂, with no vacuum. In the plane the Si₀.₅Ge₀.₅ has r²SCAN's lattice constant of Si (a = 5.444 Å). The alloy is ordered, but its atoms that bond to the film's anions are all Si, and so are those that bear H. Its band edges are those of a 16-atom cell, which in r²SCAN lay within 0.06 eV (about 10% of the gap) of the mean of six random 64-atom ones. The film is one small, fully bonded network of about 2.2 g/cm³, which stands in for the glass. The channel's atoms with one, two and three bonds to O number 2, 5 and 2 at interface 1, and 2, 5 and 0 at interface 2. The cell has the bonds of a model of SiO₂ on Si(001). That is one of 48 networks that were annealed by switching bonds under a model of springs, with six H atoms on chosen sorts of site. The learned potential PET-MAD relaxed the lowest, and r²SCAN chose among eight for a low energy, a clean gap, a small field in the channel and a usual density. The cell was aged until 47 anneals and pushes with PET-MAD proposed nothing that r²SCAN put 0.01 eV lower. r²SCAN then relaxed its atoms and its period. A real interface has many local structures, and this is only one. The disorder of so small a cell leaves a built-in field of about 0.5 V/nm in the film, in HSE06, which shifts its levels with depth.", "method": "Plane-wave PAW DFT in our DFT code, with waves that fade out about a cutoff of 510 eV and end at 561, the one k-point (¼, ¼, ¼) and 0.01 eV of Gaussian smearing. The meta-GGA r²SCAN and the screened hybrid HSE06 each relaxed all the atoms, at a fixed lattice. The learned potential PET-MAD, which knows no charge, relaxed 48 starts near this site and proposed 12 forms. Rough neutral single points, and then the relaxed states' orbitals, suggested which charges could be stable with the Fermi level between about -1.6 and 2.5 eV on HSE06's scale below. No charge past ±4 was tried, nor past ±2 in a cell that differs from the clean one only by an O atom or an added H. r²SCAN relaxed the likeliest forms, and some that were built by rule, with the charge +2 or 0. In each charge that it held, it also relaxed any new form among the lowest two that another learned potential found from those forms and 32 or more distortions. That search had two rounds, whose starts and forms are counted together, repeats included. The second had more and other distortions, and handed up to twice as many forms to r²SCAN. HSE06 relaxed the lowest of them and further starts, with the charge 0. Each charge's lowest state was then solved again, in every functional, with a free spin and a search for lower electronic states. A charge counts only if it stays at the defect. Its periodic images are removed by this study's own solution of Komsa and Pasquarello's model, with a Gaussian charge and a fitted dipole between layers of calculated permittivity, lined up at the far atoms. As a check, HSE06 relaxed each state again in a cell of twice the area, without that search. A layer's band edges are calculated apart, in the same functional on a k-mesh, and lined up by the potential at its inner atoms. They are the bulk material's, and lack a thin layer's confinement, though a monolayer's are those of the lone sheet. A crystal's have r²SCAN's shift from spin–orbit coupling, which nothing else has, and a glass's lie in the tails of its bands. No energy has vibrations or temperature.", "known_errors": "Against 10 measured levels of dangling bonds at Si and SiC under SiO₂, HSE06 was 0.58 eV off on average (28% of the gap). That failed our check, as it did no better between like cases than predicting no change. On Si its +1/0 levels were on average 0.31 eV too low (28%), and its 0/−1 levels 0.13 eV too high (12%). On SiC those of a C adatom over a second-layer C, which may not be the measured centre, were 2.01 eV too high (62%). Against 46 measured levels of main-group defects in bulk crystals, placed in the middle of such stacks' channels, HSE06 gave a value for 43, and was 0.13 eV off on average (7% of the gap). That missed our marks, but beat predicting no change between like cases. Against 24 measured levels of transition metals placed likewise, HSE06 was 0.18 eV off on average (13% of the gap). That passed our check. Against 9 measured levels in insulators, which are less surely assigned, HSE06 gave a value for 7, and was 0.54 eV off on average (8% of the insulator's calculated gap), mostly too low. That missed our marks, but beat predicting no change between like cases. Against 36 measured valence offsets at insulators, HSE06 was 0.73 eV off on average (36% of their size), mostly too low. That missed our marks, but beat predicting no change between like cases. HSE06's isotropic hyperfine couplings were a median of 22% from 9 measured ones. That missed our marks, but beat predicting no change between like cases. This stack's HSE06 barrier for electrons from Si₀.₅Ge₀.₅ into amorphous SiO₂, as a mean over its interfaces, is 0.70 eV (23%) under one laboratory's measurement. A 4×4 k-mesh moved r²SCAN's formation energies of seven defects by up to 0.03 eV (about 1%) in a stack on Si that is 12 Å wide, and a Si vacancy's by 0.18 eV (about 5%) in one of 11 Å. The search for forms had one round unless the method says two, and it can miss a lower one, above all in a glass. After one round, a harder search put some charge over 0.1 eV lower in r²SCAN in 18 of 70 random defects, by 0.55 eV on average (19% of those formation energies) and up to 1.3. After two, a third round did so in 8 of 50 others, by 0.47 eV on average (23% of those formation energies) and up to 1.0. A state with fewer than two unpaired electrons had our DFT code's light search for lower electronic states, and its standard one lowered none of 180 such states. In 139 defects, VASP's r²SCAN levels on the same structures differed by 0.02 eV on average (0.8% of the first layer's HSE06 gap).", "notes": ["Other charges were tried only in r²SCAN, which gave none that HSE06 took up. This cell can't show a shallow level.", "The defect may have further levels in its own layer's wider gap, since a charge whose orbital lies in the bands of Si₀.₅Ge₀.₅ can't be kept on it here."], "conventions": "Edges, levels and orbitals count from each functional's own valence edge of Si₀.₅Ge₀.₅, where that layer comes nearest to the defect. A formation energy has the Fermi level there, and exchanges atoms with O₂ molecules. Atoms keep their numbers in the clean stack. The near atoms' places count from the defect's centre, with z across the layers. Each is at its periodic image nearest that, so a bond may cross the cell's edge. An IAO charge is an atom's charge in our DFT code's intrinsic atomic orbitals.", "the_site_in_the_clean_stack_in_HSE06": {"atoms": [{"atom": "O182", "bonds_angstrom": ["Si 1.612", "Si 1.616"], "bond_angles_degrees": [148.0], "iao_charge": -0.92}], "distances_between_its_neighbours_angstrom": [3.1]}, "band_edges_eV": {"HSE06": {"Si₀.₅Ge₀.₅": {"valence": 0.0, "conduction": 0.74}, "amorphous SiO₂": {"valence": -4.34, "conduction": 3.13}}, "HISS": {"Si₀.₅Ge₀.₅": {"valence": 0.0, "conduction": 0.98}, "amorphous SiO₂": {"valence": -4.88, "conduction": 3.67}}, "TASK": {"Si₀.₅Ge₀.₅": {"valence": 0.0, "conduction": 0.72}, "amorphous SiO₂": {"valence": -4.11, "conduction": 4.39}}, "r²SCAN": {"Si₀.₅Ge₀.₅": {"valence": 0.0, "conduction": 0.42}, "amorphous SiO₂": {"valence": -3.72, "conduction": 2.65}}, "G₀W₀ from HSE06, in the bulk crystal, on HSE06's scale, with no like correction to the defect's levels": {"known_error": "G₀W₀'s edges aren't shown to be better than the hybrids'. It has no vertex terms or vibrations, its gap of Si is 1.41 eV, or 26% over the 1.12 measured at room temperature, and a start from r²SCAN made seven crystals' gaps 6 to 15% narrower.", "Si₀.₅Ge₀.₅": {"valence": -0.55, "conduction": 0.43}}}, "lowest held charges as the Fermi level rises through the gap of Si₀.₅Ge₀.₅": {"HSE06": ["0"], "HISS": ["0"], "TASK": ["0"], "r²SCAN": ["0"]}, "charge_states": [{"charge": "0", "formation_energy_eV": {"HSE06": 5.69, "HISS": 6.13, "r²SCAN": 5.86}, "in_HSE06": {"net_spin_moment_mu_B": 0, "atoms": [{"atom": "Si132", "bonds_angstrom": {"O158": 1.632, "O180": 1.64, "O193": 1.647, "Si141": 2.466}, "bond_angles_degrees": [97.5, 105.0, 106.2, 111.2, 114.9, 121.4], "iao_charge": 1.39, "iao_charge_in_the_clean_stack": 1.85}, {"atom": "Si141", "bonds_angstrom": {"O149": 1.62, "O150": 1.633, "O163": 1.655, "Si132": 2.466}, "bond_angles_degrees": [99.4, 103.9, 108.1, 109.8, 113.0, 121.0], "iao_charge": 1.42, "iao_charge_in_the_clean_stack": 1.86}], "distances_across_the_defect_angstrom": {"Si132–Si141": 2.47}, "new_bonds_angstrom": {"Si132–Si141": 2.47}, "largest_move_of_a_host_atom_angstrom": {"within 5 Å": 0.4, "beyond": 0.29}, "included_correction_for_periodic_images_eV": 0.0, "near_atoms_angstrom": {"Si141": [0.63, -1.09, -0.05], "Si132": [-0.86, 0.73, -0.79], "O150": [1.87, -0.79, 0.97], "O180": [-1.79, 1.56, 0.27], "O149": [1.36, -1.43, -1.46], "O163": [-0.19, -2.44, 0.44], "O158": [-1.88, -0.19, -1.68], "O193": [-0.14, 1.88, -1.72], "Si136": [2.87, -0.23, 2.11], "O165": [2.19, 1.17, 2.58], "O194": [1.45, 3.41, 1.17], "Si122": [1.39, -2.29, -2.82], "O202": [-1.87, -1.04, 3.3], "O181": [-1.99, 1.67, 3.0], "Si119": [-3.16, 2.43, 0.25], "Si140": [-0.36, -3.77, 1.38], "Si127": [-2.44, -0.33, -3.19]}}, "change of HSE06's formation energy in a cell of twice the area, eV": 0.0}], "to_add_to_HSE06's_formation_energies_eV": {"with O from amorphous SiO₂ that is in equilibrium with the element Si": -4.29}, "charges_tried_and_not_held": {"r²SCAN": {"+2": "a hole lay in the stack's own filled states, wholly or in part"}}, "agreement_of_the_functionals": {"formation_energies_of_one_sign": "1 of 1"}, "run_times": ["r²SCAN relaxation in our DFT code, 6 runs (207 to 208 atoms): 57 to 275 s each on 16 vCPUs (AMD EPYC, AMD EPYC 9755, Intel Xeon).", "search of the defect's forms with the learned potential PET-MAD, 2 runs (207 atoms): 135 to 158 s each on 16 vCPUs (Intel Xeon).", "r²SCAN single point with a search for lower states in our DFT code, 2 runs (207 to 208 atoms): 113 to 265 s each on 16 vCPUs (AMD EPYC, AMD EPYC 9755).", "r²SCAN rough single points on the proposed forms in our DFT code, 2 runs (207 atoms): 43 to 155 s each on 16 vCPUs (AMD EPYC 9755, AMD EPYC 9R45).", "relaxations with a learned potential, and not DFT, 2 runs (207 atoms): 5 to 9 s each on one shared H100.", "HSE06 relaxation in our DFT code, 2 runs (207 to 208 atoms): 292 to 461 s each on 16 vCPUs (AMD EPYC).", "HSE06 single point with a search for lower states in our DFT code (208 atoms): 31 s on one H200.", "HSE06 single point with a search for lower states in our DFT code (207 atoms): 729 s on 32 vCPUs (Intel Xeon).", "HISS single point with a search for lower states in our DFT code, 2 runs (207 to 208 atoms): 48 to 64 s each on one H100.", "TASK single point with a search for lower states in our DFT code (207 atoms): 11 s on one H100.", "TASK single point with a search for lower states in our DFT code (208 atoms): 99 s on 16 vCPUs (AMD EPYC).", "HSE06 relaxation in our DFT code (416 atoms): 37 s on one H200.", "HSE06 relaxation in our DFT code (415 atoms): 39 s on one H100."]}